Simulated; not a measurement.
{"formula": "TaIr2Zn", "space_group": "Pmmm", "property": "Bader charges", "method": {"name": "r²SCAN, with Bader's analysis of the density", "program": "our DFT code", "known_error": "In our tests on over 100 crystals, our DFT code's and VASP's mean charges of an element differed by 0.01 e in the median, and by about 0.3 e at most, in perchlorates, where our DFT code's match a calculation with all the electrons."}, "notes": ["A Bader charge is not an oxidation state: in a salt it's usually smaller, and in an alloy it also counts how the atoms share the space.", "Our own script averages the atoms' charges, and gives any maximum of the density on a bond between two like atoms of a non-metal or metalloid to those atoms.", "Electrons between the atoms, as in an electride, count as an atom's unless the density has a maximum there.", "The values leave out spin–orbit coupling."], "caution": "The crystal's structure or ground state is in some doubt; see the notes after the results.", "structure": {"cell": {"a": 2.911, "b": 3.531, "c": 5.771}, "sites": [["Ta", "1a", 0, 0, 0], ["Ir", "2t", 0.5, 0.5, 0.2573], ["Zn", "1c", 0, 0, 0.5]], "relaxed_in": "r²SCAN", "starting_structure": "a calculated one from the Alexandria database"}, "values": {"mean_charges_e": {"Ta": 1.61, "Ir": -1.04, "Zn": 0.48}, "mean_basin_volumes_Å3": {"Ta": 11.9, "Ir": 18.5, "Zn": 10.5}}, "ground_state": {"method": "r²SCAN", "program": "our DFT code", "energy_above_hull_meV_per_atom": 59, "magnetic_order": "none"}, "notes_on_the_results": {"notes": ["The remaining notes are on the crystal's structure and ground state.", "The crystal lies 59 meV per atom above another structure of this formula, one from Alexandria in space group I4/mmm."]}, "run_times": {"this_property": ["Our DFT code, r²SCAN single point with Bader charges (4 atoms, 3,328 k-points): 63 s on 4 vCPUs (Intel Xeon)."]}}